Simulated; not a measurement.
{"material": "amorphous SiO₂/largely crystalline HfO₂ with an oxide layer of 50% Ca and 50% Ce, at 10.9×10¹⁴ cations/cm²", "family": "thinner and thicker dipole layers between amorphous silica and largely crystalline hafnia", "design": {"dopant": "Ca", "codopant": "Ce", "share": 50, "cations": 12}, "added_cations_1e14_per_cm2": {"Ca": 5.44, "Ce": 5.44}, "method": "Learned potentials made this structure. NEP89 quenched the two films, and PET-MAD relaxed them, and then, with every mass set to 25 u, melted the middle of the stack at 5000 K, held it at 3200 K for 4.5 ps, cooled it to 1400 K in 9 ps and then to 100 K, and relaxed it. r²SCAN at 500 eV (PAW, Γ point, dipole correction) then relaxed it for up to 12 steps, towards 0.12 eV/Å. Atoms tagged 0 stayed where the potentials put them, and those tagged 2 moved as one body. The undoped stacks' and crystalline oxides' values were calculated beforehand in the DFT code, with the same PAW files. A threshold shift is the vacuum step of a blank, which is the same stack with a layer of HfO₂, less this stack's. The blank's layer has as many cations as this one. What HSE06 adds to the blank is taken from a blank with eight. No cell was tested for whether bonds still join the silica to the hafnia.", "check_against_measurements": "At this dose the method failed its check. With La, Al and Y, mean shifts from the blank were 0.37 V off, where predicting no shift gives 0.29, though the three came out in the measured order. From the stack with no layer, which wasn't the check's zero, they were 0.20 V off. The measured values were interpolated or scaled from other doses, and the other elements and quantities are unchecked at this one. No measured shift was compared for Ca. No measured shift was compared for Ce.", "limits": "There is no silicon channel, gate metal or fixed charge, and the layer was put at the interface by hand. The potentials have no explicit long-range electrostatics. PET-MAD's energies favour large dipoles more than r²SCAN's do, so it probably exaggerates differences between layers. The slab's free faces can set its gap. The melt's height is fixed by an assumed volume for each oxide, which the added thickness mostly repeats.", "note": "This is one small glass. Its step scatters from glass to glass by 0.6 to 1.2 V, depending on the layer, so only the mean of many is a prediction. A state's shares are as the DFT code divides it among the atoms, and another division would give other shares.", "zero_of_the_shifts": "The blank only adds HfO₂ to HfO₂, which should shift nothing, yet its vacuum step lies 0.41 ± 0.05 V from that of the stack with no layer, for an unknown cause. So the zero of these shifts is unsure by about that much, and those from the blank were mostly more negative than the measured ones.", "threshold_shift_of_all_cells_V": {"mean": -0.842, "standard_error": 0.06, "cells": 122, "mean_from_the_stack_with_no_layer": -0.416}, "r2SCAN": {"vacuum_step_hafnia_less_silica_eV": -1.097, "slab_gap_eV": 1.382, "highest_filled_state_shares": {"O": 0.95, "Si": 0.0, "Hf": 0.04, "Ca": 0.0, "Ce": 0.01}, "lowest_empty_state_shares": {"O": 0.04, "Si": 0.0, "Hf": 0.0, "Ca": 0.0, "Ce": 0.96}, "threshold_shift_V": -0.658, "largest_force_left_eV_per_angstrom": 0.112, "dopants": {"Ca": {"effective_coordination_number": 5.16, "oxygen_bond_angstrom": 2.354, "share_of_its_oxygens_on_Si": 0.38, "share_of_its_oxygens_on_Hf": 0.54}, "Ce": {"effective_coordination_number": 5.4, "oxygen_bond_angstrom": 2.267, "share_of_its_oxygens_on_Si": 0.25, "share_of_its_oxygens_on_Hf": 0.75}}, "Si_O_Si_bridges": 45, "oxygens_on_one_Si": 8, "O_O_bonds": 0}, "structure_from_the_learned_potentials": {"cell_angstrom": [10.5, 10.5, 30.0], "elements": "O Si O Si O O O O O O Si O Si O O O O Si O Si O O O Si O O Si O O O O Si Si Si O O Si O Si O O O O O O O Si Si Si O Si O Si Si O Si O O O O Si O Si Si O O O O O O Si O O Hf O O Hf Hf Hf Hf O Hf O O Hf O Hf Hf Hf Hf O Hf O O O Hf O O Hf Hf O O O O O O O O O O O Hf Hf O O O O O Hf O Hf Hf O Hf Hf O O O Hf O O O O O O O Hf O O O O O O O O Ca O O Ce O O O O O Ca O Ce O Ca O O O O O O Ca Ce O Ce Ca Ce Ca O Ce", "tags": "011100111010010010100100011001100000111000110001110100000111101111111011211212222112122221111221122112222122121211212221211211122221121111121211111111111111111111111111111111", "positions_angstrom": [[3.092, 1.121, 7.633], [10.255, 7.628, 12.14], [5.4, 5.768, 9.722], [7.392, 8.406, 11.142], [2.183, 6.984, 5.842], [3.866, 6.94, 7.882], [1.754, 2.219, 9.648], [10.23, 7.531, 10.463], [2.224, 10.216, 9.631], [9.058, 6.115, 8.551], [3.308, 10.271, 10.854], [5.565, 9.463, 7.474], [1.804, 0.98, 8.598], [0.512, 5.101, 9.989], [3.583, 2.873, 5.819], [0.832, 9.074, 6.48], [9.072, 2.272, 10.559], [8.568, 6.41, 7.04], [3.538, 8.9, 11.71], [7.041, 9.083, 8.036], [3.903, 4.361, 8.116], [6.174, 9.014, 12.026], [1.005, 6.893, 8.153], [4.42, 4.039, 6.602], [9.868, 6.897, 6.151], [7.264, 6.802, 11.222], [5.21, 1.825, 11.038], [9.535, 0.22, 5.472], [8.294, 2.97, 8.101], [0.82, 2.014, 12.016], [2.865, 0.938, 11.96], [8.001, 0.454, 6.005], [0.483, 0.132, 6.207], [3.167, 1.306, 6.028], [6.786, 10.088, 5.267], [8.024, 4.979, 6.418], [1.655, 5.411, 11.097], [8.366, 4.54, 14.291], [6.556, 5.414, 10.797], [7.524, 7.674, 7.282], [7.779, 2.079, 5.826], [0.487, 0.898, 7.654], [7.208, 8.932, 9.622], [9.828, 4.116, 12.256], [7.997, 10.326, 7.534], [5.934, 3.531, 6.808], [3.774, 6.914, 6.238], [7.886, 2.958, 9.699], [2.256, 2.438, 11.207], [9.402, 6.541, 13.179], [7.532, 3.424, 6.75], [4.511, 9.616, 14.005], [3.947, 5.738, 8.989], [5.308, 9.598, 5.877], [4.627, 8.132, 5.526], [0.841, 7.464, 6.629], [4.285, 0.281, 5.46], [6.499, 2.209, 10.129], [4.748, 0.38, 10.394], [8.742, 8.723, 11.949], [9.803, 2.514, 11.99], [4.343, 5.45, 5.774], [10.434, 6.44, 9.298], [4.81, 8.582, 12.766], [7.672, 4.495, 10.1], [1.201, 6.499, 12.198], [2.133, 4.04, 11.828], [2.924, 5.93, 10.211], [6.132, 4.78, 12.213], [1.712, 0.873, 5.395], [9.798, 4.991, 13.617], [3.952, 2.868, 10.91], [3.6, 3.136, 22.726], [3.658, 10.246, 20.606], [7.287, 5.876, 16.359], [8.8, 8.383, 24.681], [2.482, 8.566, 17.746], [10.097, 3.132, 24.309], [2.186, 8.384, 23.208], [4.849, 3.132, 24.311], [6.321, 10.132, 22.919], [3.557, 6.805, 20.582], [5.406, 0.651, 20.271], [8.849, 6.631, 22.723], [6.664, 9.568, 19.621], [8.8, 1.385, 24.681], [10.097, 6.631, 24.309], [10.098, 10.131, 24.31], [7.434, 1.382, 23.205], [0.733, 5.473, 19.644], [7.817, 5.983, 18.787], [1.853, 1.797, 18.899], [7.724, 1.751, 21.04], [8.849, 10.131, 22.724], [3.551, 8.385, 24.684], [3.82, 1.119, 14.137], [2.186, 8.579, 21.038], [3.551, 4.889, 24.685], [2.185, 4.885, 23.209], [0.02, 9.417, 20.257], [3.986, 5.306, 16.643], [0.741, 4.882, 24.731], [3.551, 1.385, 24.684], [8.8, 4.884, 24.682], [1.072, 6.634, 22.92], [3.307, 2.771, 17.975], [8.851, 3.132, 22.723], [5.994, 8.381, 24.729], [10.444, 1.018, 20.058], [6.322, 3.132, 22.92], [4.348, 8.444, 16.954], [4.848, 10.131, 24.31], [4.528, 3.357, 16.497], [4.733, 8.51, 20.042], [5.993, 1.382, 24.732], [2.366, 6.824, 18.818], [1.071, 3.132, 22.922], [1.072, 10.134, 22.921], [7.435, 4.882, 23.206], [7.376, 8.193, 21.058], [2.184, 1.384, 23.21], [8.297, 6.414, 20.643], [8.949, 9.781, 16.435], [7.434, 8.383, 23.206], [9.577, 2.825, 20.697], [9.782, 4.892, 20.865], [2.438, 1.306, 20.966], [3.6, 10.134, 22.726], [4.848, 6.632, 24.309], [6.321, 6.632, 22.919], [3.6, 6.635, 22.725], [7.219, 4.713, 21.124], [6.769, 8.334, 18.016], [0.742, 8.383, 24.733], [8.517, 2.707, 16.321], [5.067, 1.43, 15.715], [8.351, 4.444, 17.396], [4.928, 5.679, 19.744], [10.086, 7.312, 20.045], [0.742, 1.382, 24.733], [4.724, 7.061, 13.303], [5.993, 4.881, 24.731], [8.497, 3.11, 19.03], [0.824, 3.429, 19.572], [2.87, 10.413, 18.729], [4.138, 4.413, 13.042], [2.142, 0.402, 14.752], [2.227, 5.317, 21.013], [5.553, 6.383, 17.822], [0.479, 4.657, 14.654], [9.102, 1.751, 13.252], [7.238, 0.428, 14.735], [0.385, 8.777, 13.075], [8.716, 9.656, 19.431], [2.205, 8.701, 14.199], [0.592, 9.204, 18.453], [6.864, 6.203, 14.156], [0.639, 1.615, 17.292], [1.667, 5.609, 16.317], [5.435, 1.803, 12.683], [1.6, 7.824, 16.175], [6.857, 0.456, 18.019], [7.099, 8.151, 14.809], [3.178, 3.008, 14.743], [6.142, 3.817, 17.846], [9.151, 7.845, 17.685], [7.198, 2.465, 14.365], [10.255, 5.355, 17.718], [6.154, 9.734, 16.185], [0.906, 2.282, 15.038], [6.279, 2.968, 20.025], [8.984, 9.726, 13.986], [5.753, 4.055, 14.82], [9.09, 0.877, 17.72]]}, "structure_after_r2SCAN": {"cell_angstrom": [10.5, 10.5, 30.0], "elements": "O Si O Si O O O O O O Si O Si O O O O Si O Si O O O Si O O Si O O O O Si Si Si O O Si O Si O O O O O O O Si Si Si O Si O Si Si O Si O O O O Si O Si Si O O O O O O Si O O Hf O O Hf Hf Hf Hf O Hf O O Hf O Hf Hf Hf Hf O Hf O O O Hf O O Hf Hf O O O O O O O O O O O Hf Hf O O O O O Hf O Hf Hf O Hf Hf O O O Hf O O O O O O O Hf O O O O O O O O Ca O O Ce O O O O O Ca O Ce O Ca O O O O O O Ca Ce O Ce Ca Ce Ca O Ce", "tags": "011100111010010010100100011001100000111000110001110100000111101111111011211212222112122221111221122112222122121211212221211211122221121111121211111111111111111111111111111111", "positions_angstrom": [[3.092, 1.121, 7.633], [10.22, 7.664, 12.092], [5.408, 5.767, 9.692], [7.352, 8.369, 11.102], [2.183, 6.984, 5.842], [3.866, 6.94, 7.882], [1.698, 2.235, 9.612], [10.214, 7.576, 10.426], [2.136, 10.179, 9.568], [9.058, 6.115, 8.551], [3.236, 10.265, 10.752], [5.565, 9.463, 7.474], [1.804, 0.98, 8.598], [0.479, 5.132, 10.02], [3.583, 2.873, 5.819], [0.832, 9.074, 6.48], [8.98, 2.195, 10.592], [8.568, 6.41, 7.04], [3.455, 8.881, 11.574], [7.041, 9.083, 8.036], [3.903, 4.361, 8.116], [6.082, 8.956, 11.901], [1.005, 6.893, 8.153], [4.42, 4.039, 6.602], [9.868, 6.897, 6.151], [7.251, 6.757, 11.203], [5.133, 1.821, 10.892], [9.535, 0.22, 5.472], [8.294, 2.97, 8.101], [0.799, 2.153, 12.0], [2.781, 0.94, 11.843], [8.001, 0.454, 6.005], [0.483, 0.132, 6.207], [3.167, 1.306, 6.028], [6.786, 10.088, 5.267], [8.024, 4.979, 6.418], [1.651, 5.48, 11.078], [8.426, 4.76, 14.628], [6.554, 5.369, 10.745], [7.524, 7.674, 7.282], [7.779, 2.079, 5.826], [0.487, 0.898, 7.654], [7.222, 8.924, 9.606], [9.468, 4.065, 12.335], [7.997, 10.326, 7.534], [5.934, 3.531, 6.808], [3.774, 6.914, 6.238], [7.859, 2.922, 9.671], [2.228, 2.507, 11.143], [9.388, 6.538, 13.111], [7.532, 3.424, 6.75], [4.417, 9.582, 13.85], [3.947, 5.738, 8.989], [5.308, 9.598, 5.877], [4.627, 8.132, 5.526], [0.841, 7.464, 6.629], [4.285, 0.281, 5.46], [6.43, 2.211, 10.0], [4.652, 0.382, 10.252], [8.672, 8.689, 11.928], [9.74, 2.489, 11.998], [4.343, 5.45, 5.774], [10.425, 6.462, 9.286], [4.711, 8.553, 12.62], [7.68, 4.463, 10.072], [1.212, 6.579, 12.172], [2.117, 4.102, 11.774], [2.928, 5.975, 10.2], [6.112, 4.721, 12.149], [1.712, 0.873, 5.395], [9.724, 5.005, 13.642], [3.896, 2.888, 10.807], [3.131, 3.163, 22.313], [3.246, 10.286, 20.21], [6.74, 5.98, 16.032], [8.331, 8.409, 24.267], [2.07, 8.653, 17.431], [9.628, 3.158, 23.895], [1.717, 8.41, 22.794], [4.38, 3.158, 23.897], [5.852, 10.158, 22.505], [3.14, 6.827, 20.196], [4.976, 0.71, 19.934], [8.38, 6.657, 22.31], [6.289, 9.656, 19.3], [8.331, 1.411, 24.267], [9.628, 6.658, 23.895], [9.629, 10.157, 23.896], [6.965, 1.408, 22.792], [0.302, 5.541, 19.285], [7.438, 6.04, 18.361], [1.484, 1.883, 18.54], [7.322, 1.771, 20.595], [8.38, 10.157, 22.31], [3.082, 8.411, 24.271], [3.681, 1.086, 13.914], [1.715, 8.622, 20.628], [3.082, 4.915, 24.271], [1.716, 4.911, 22.796], [-0.36, 9.49, 19.971], [3.689, 5.309, 16.172], [0.272, 4.908, 24.318], [3.082, 1.412, 24.27], [8.332, 4.91, 24.268], [0.603, 6.66, 22.506], [2.943, 2.858, 17.614], [8.382, 3.159, 22.309], [5.525, 8.408, 24.315], [10.022, 1.102, 19.689], [5.853, 3.158, 22.506], [3.915, 8.372, 16.601], [4.379, 10.158, 23.896], [4.264, 3.358, 16.177], [4.272, 8.547, 19.629], [5.524, 1.408, 24.318], [1.961, 6.853, 18.423], [0.603, 3.159, 22.508], [0.603, 10.16, 22.507], [6.966, 4.908, 22.792], [6.906, 8.198, 20.66], [1.715, 1.41, 22.796], [7.87, 6.454, 20.227], [8.534, 9.859, 16.2], [6.965, 8.409, 22.792], [9.183, 2.914, 20.333], [9.37, 4.964, 20.511], [1.992, 1.326, 20.574], [3.131, 10.16, 22.312], [4.379, 6.658, 23.896], [5.852, 6.658, 22.505], [3.132, 6.661, 22.311], [6.803, 4.733, 20.702], [6.386, 8.447, 17.679], [0.274, 8.409, 24.319], [8.036, 2.655, 16.077], [4.901, 1.425, 15.502], [7.99, 4.556, 16.934], [4.5, 5.731, 19.347], [9.654, 7.38, 19.666], [0.274, 1.408, 24.319], [4.628, 7.026, 13.138], [5.524, 4.907, 24.317], [8.144, 3.212, 18.644], [0.421, 3.505, 19.19], [2.511, 10.513, 18.326], [4.033, 4.584, 13.012], [2.057, 0.336, 14.607], [1.8, 5.35, 20.618], [5.091, 6.545, 17.432], [0.534, 4.604, 14.444], [9.198, 1.675, 13.3], [7.021, 0.441, 14.34], [0.33, 8.856, 12.969], [8.321, 9.72, 19.142], [2.142, 8.621, 14.062], [0.202, 9.319, 18.16], [6.832, 6.312, 13.899], [0.287, 1.657, 16.945], [1.416, 5.668, 16.164], [5.376, 1.729, 12.51], [1.141, 7.888, 15.911], [6.502, 0.572, 17.749], [7.026, 8.208, 14.57], [3.05, 2.955, 14.414], [5.794, 3.824, 17.529], [8.838, 7.935, 17.378], [7.038, 2.486, 14.076], [9.861, 5.436, 17.351], [6.017, 9.833, 15.874], [0.787, 2.216, 14.745], [5.914, 2.997, 19.576], [8.944, 9.838, 13.876], [5.627, 4.01, 14.622], [8.747, 0.978, 17.505]]}, "run_times": ["melt and quench of 2 cells with the learned potential PET-MAD, 64 runs (174 atoms): 2,897 to 6,172 s each on 4 vCPUs (AMD EPYC, Intel Xeon).", "r²SCAN relaxation, 128 runs (174 atoms): 492 to 6,508 s each on 16 vCPUs (AMD EPYC, Intel Xeon).", "HSE06 single point, 3 runs (174 atoms): 1,021 to 1,399 s each on 16 vCPUs (Intel Xeon)."]}